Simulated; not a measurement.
{"formula": "MgNiSi", "space_group": "P4/nmm", "property": "plasma frequency and Fermi velocity", "method": {"name": "r²SCAN", "program": "The DFT code and BoltzTraP2 26.3.1", "known_error": "In our tests on 28 metals, its plasma frequencies missed the measured ones by 13% in the median and were mostly too high, most of all in the magnets Fe and FeSn, at 1.7 and 2.6 times the measured."}, "notes": ["BoltzTraP2 interpolated the bands from 220 irreducible k-points. The sums over the Fermi surface are at 300 K, without spin–orbit coupling. The plasma frequency is Drude's, unscreened. All electrons are taken to have one mean free path λ, which isn't calculated. Correlations that make electrons heavier are left out."], "caution": "The crystal's structure or ground state is in some doubt; see the notes after the results.", "structure": {"origin_choice": 2, "cell": {"a": 3.854, "c": 6.007}, "sites": [["Mg", "2c", 0.25, 0.25, 0.3272], ["Ni", "2a", 0.75, 0.25, 0], ["Si", "2c", 0.25, 0.25, 0.7875]], "relaxed_in": "r²SCAN", "starting_structure": "a calculated one from the Alexandria database"}, "values": {"plasma_frequency_eV": 6.08, "rms_fermi_velocity_1e5_m_per_s": 6.57, "resistivity_times_mean_free_path_1e-16_ohm_m2": 9.02, "lowest_plasma_frequency_eV": 5.56, "highest_plasma_frequency_eV": 6.32, "resistivity_times_mean_free_path_along_best_axis_1e-16_ohm_m2": 8.05, "resistivity_times_mean_free_path_along_worst_axis_1e-16_ohm_m2": 11.9}, "ground_state": {"method": "r²SCAN", "program": "dft", "energy_above_hull_meV_per_atom": 45, "magnetic_order": "none"}, "notes_on_the_results": {"notes": ["The plasma frequency is 6.32 eV in the ab plane and 5.56 along c, with a root mean square of 6.08. On their own k-mesh, these sums have 0.49 states per eV and atom at the Fermi level.", "The resistivity times λ is 8.05 × 10⁻¹⁶ Ω m² in the ab plane and 11.9 along c, with a harmonic mean of 9.02.", "The remaining notes are on the crystal's structure and ground state.", "The crystal lies 45 meV per atom above another structure of this formula, one built by analogy with a form of MgNiGe, in space group Pnma."]}, "run_times": {"this_property": ["r²SCAN single point with band energies, 3 runs (6 atoms, 490 k-points): from 8 s (bands at 90 k-points) to 25 s (bands at 320 k-points) on 4 vCPUs (Intel Xeon), summing to 42 s.", "BoltzTraP2, band interpolation and Boltzmann transport, 2 runs (6 atoms, 4 bands): 9 s (90 irreducible k-points) and 9 s (220 irreducible k-points) on 4 vCPUs (AMD EPYC).", "Together these used 4.0 vCPU-minutes."]}}